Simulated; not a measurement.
{"formula": "LaIrGa6", "space_group": "P4/mmm", "property": "orbital make-up of the electronic states", "method": {"name": "r²SCAN, with Löwdin's projections of the states", "program": "our DFT code", "known_error": "In our tests on 61 crystals, our DFT code and VASP agreed within 0.05 eV on a centre and 1 point on a share nine times in ten, but another choice of orbitals often changes a share by 10 to 60% of itself, and typically moves a centre by 0.1 eV, or by 0.3 for an early metal's d and 0.7 for a metal's p."}, "notes": ["Our DFT code projects the states on free atoms' orbitals, made orthogonal by Löwdin's method, and our own script averages over energy, so counts and shares are approximate.", "A shell's centre is the mean energy of the middle 80% of its filled states, over all its element's atoms, and its marks are the means around their 10% and 90% points. Its count includes its share of the bonds, so a formally empty shell has one too.", "Energies are from the Fermi level, and states are counted down to −12 eV, or −17 for La 5d, Ga 4s and Ga 4p. A shell may have gaps between its marks, so its centre is a mean and needn't be a level. Weight in a distant band can pull a mark far out, and the centre too.", "Densities of states are of both spins, and are converged to about 5%, except beside narrow peaks and in dips. Those at the Fermi level are averaged over about 0.1 eV, so beside a steep edge they take in its tail.", "The rest of the states lies in shells that aren't named, such as most elements' outer s, or in no orbital, as between the atoms. Most metals' empty p shells aren't projected on, so their neighbours' counts and shares take in part of that weight.", "The d shell of La is wide enough to take in part of the neighbours' states, so its weight in the filled states and at the Fermi level can be too high.", "The f shell of La is empty in the free atom, so its count is mixed in from other states, and its weight in the filled states and at the Fermi level depends much on the projection.", "These states are calculated without spin–orbit coupling, which would split Ir 5d."], "structure": {"cell": {"a": 4.321, "c": 8.086}, "sites": [["La", "1a", 0, 0, 0], ["Ir", "1b", 0, 0, 0.5], ["Ga", "2h", 0.5, 0.5, 0.1499], ["Ga", "4i", 0, 0.5, 0.333]], "relaxed_in": "r²SCAN", "starting_structure": "a calculated one from the Open Quantum Materials Database"}, "values": {"filled_shells": {"La 5d": {"electrons_per_atom": 2.1, "centre_eV": -2.67, "lower_mark_eV": -7.5, "upper_mark_eV": -0.5}, "La 4f": {"electrons_per_atom": 0.2, "centre_eV": -1.35, "lower_mark_eV": -4.7, "upper_mark_eV": -0.2}, "Ir 5d": {"electrons_per_atom": 8.1, "centre_eV": -2.88, "lower_mark_eV": -5.2, "upper_mark_eV": -1.2}, "Ga 4s": {"electrons_per_atom": 1.0, "centre_eV": -6.85, "lower_mark_eV": -9.9, "upper_mark_eV": -2.6}, "Ga 4p": {"electrons_per_atom": 2.0, "centre_eV": -3.67, "lower_mark_eV": -8.4, "upper_mark_eV": -0.8}}, "states_at_the_fermi_level_per_eV_per_atom": 0.34, "mean_states_per_eV_per_atom_in_ranges_from_the_fermi_level": {"−1.5 to 0 eV": 0.42, "−0.3 to 0 eV": 0.31, "0 to 0.3 eV": 0.39, "0 to 1.5 eV": 0.29}, "shares_at_the_fermi_level_percent": {"Ga 4p": 56, "La 5d": 14, "Ir 5d": 12, "Ga 4s": 9, "La 4f": 6, "the rest": 4}, "states_at_the_fermi_level_per_eV_per_atom_of_its_element": {"La 5d": 0.38, "La 4f": 0.16, "Ir 5d": 0.33, "Ga 4s": 0.041, "Ga 4p": 0.25}}, "ground_state": {"method": "r²SCAN", "program": "our DFT code", "energy_above_hull_meV_per_atom": 3, "magnetic_order": "none"}, "notes_on_the_results": {"notes": ["Within 1.5 eV of the Fermi level the density of states, per eV and atom and averaged over about 0.1 eV, is highest (0.66) at the lower end of that range. Within 1.5 eV of the Fermi level it is lowest (0.19) at +0.75 eV."]}, "run_times": {"this_property": ["Our DFT code, r²SCAN single point with density of states (8 atoms, 320 k-points, 1,800-point k-mesh for the density of states): 44 s on 4 vCPUs (AMD EPYC)."]}}